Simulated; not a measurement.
{"material": "amorphous SiO₂/largely crystalline HfO₂ with an oxide layer of 75% Ta and 25% Sr", "family": "dipole layers between amorphous silica and largely crystalline hafnia", "design": {"dopant": "Ta", "codopant": "Sr", "share": 25}, "added_cations_1e14_per_cm2": {"Sr": 1.81, "Ta": 5.44}, "method": "Learned potentials made this structure. NEP89 quenched the two films, and PET-MAD relaxed them, and then, with every mass set to 25 u, melted the middle of the stack at 5000 K, held it at 3200 K for 4.5 ps, cooled it to 1400 K in 9 ps and then to 100 K, and relaxed it. r²SCAN at 500 eV (PAW, Γ point, dipole correction) then relaxed it for up to 12 steps, towards 0.12 eV/Å. Atoms tagged 0 stayed where the potentials put them, and those tagged 2 moved as one body. The undoped stacks' and crystalline oxides' values were calculated beforehand in the DFT code, with the same PAW files. A threshold shift is the vacuum step of a blank, which is the same stack with a layer of HfO₂, less this stack's.", "check_against_measurements": "This method missed its check: for six elements, differences between mean shifts were 0.32 V off, where 0.25 was allowed and predicting no change gives 0.44. That supports a large change's direction, and not its size. The other quantities are unchecked. Measured with Sr alone, in other stacks: the most negative of five caps of unknown dose (Kirsch et al., Applied Physics Letters, 2008), whose shifts were 0.25 to 0.6 V in size (Sivasubramani et al., VLSI Symposium 2007).", "limits": "There is no silicon channel, gate metal or fixed charge, and the layer was put at the interface by hand. The potentials have no explicit long-range electrostatics. PET-MAD's energies favour large dipoles more than r²SCAN's do, so it probably exaggerates differences between layers. The slab's free faces can set its gap. The melt's height is fixed by an assumed volume for each oxide, which the added thickness mostly repeats.", "note": "This is one small glass. Its step scatters from glass to glass by 0.6 to 1.2 V, depending on the layer, so only the mean of many is a prediction. A state's shares are as the DFT code divides it among the atoms, and another division would give other shares.", "zero_of_the_shifts": "The blank only adds HfO₂ to HfO₂, which should shift nothing, yet its vacuum step lies 0.26 ± 0.05 V from that of the stack with no layer, for an unknown cause. So the zero of these shifts is unsure by about that much, and those from the blank were mostly more negative than the measured ones.", "threshold_shift_of_all_cells_V": {"mean": -0.465, "standard_error": 0.065, "cells": 127, "mean_from_the_stack_with_no_layer": -0.205}, "r2SCAN": {"vacuum_step_hafnia_less_silica_eV": -1.82, "slab_gap_eV": 2.962, "highest_filled_state_shares": {"O": 0.93, "Si": 0.05, "Hf": 0.0, "Ta": 0.0, "Sr": 0.01}, "lowest_empty_state_shares": {"O": 0.35, "Si": 0.0, "Hf": 0.07, "Ta": 0.58, "Sr": 0.0}, "threshold_shift_V": 0.125, "largest_force_left_eV_per_angstrom": 0.032, "dopants": {"Sr": {"effective_coordination_number": 5.94, "oxygen_bond_angstrom": 2.637, "share_of_its_oxygens_on_Si": 0.62, "share_of_its_oxygens_on_Hf": 0.38}, "Ta": {"effective_coordination_number": 5.27, "oxygen_bond_angstrom": 1.962, "share_of_its_oxygens_on_Si": 0.31, "share_of_its_oxygens_on_Hf": 0.54}}, "Si_O_Si_bridges": 42, "oxygens_on_one_Si": 12, "O_O_bonds": 0}, "structure_from_the_learned_potentials": {"cell_angstrom": [10.5, 10.5, 30.0], "elements": "O O O O O Si Si O O O O O O O Si O O Si O O O Si Si Si Si O O Si O O O Si O Si O O O O O O O Si O O O Si O Si O O Si Si O O Si O Si O O Si Si O O O Si O Si O O Si O Si O O O O Hf Hf O Hf Hf O O O O O O O O Hf O O Hf Hf O Hf O Hf Hf O O O Hf O Hf Hf O Hf O Hf O O O O Hf O Hf Hf O Hf O Hf O Hf O O O O O O O O O O O O O O O Hf Hf Hf O O Ta O O Ta Ta Sr Ta O O O O O O O Ta O O O O O O O Sr O Ta", "tags": "0001000011000001111000010111010011111001001001101011111011010011100111102112122122111112222121222111112112221121221212221112111222121122212121121111111111111111111111111", "positions_angstrom": [[8.595, 2.858, 5.41], [7.49, 2.323, 7.721], [4.572, 2.184, 8.005], [4.708, 6.256, 13.387], [8.938, 7.068, 8.662], [7.246, 3.088, 6.312], [4.482, 1.883, 6.416], [7.182, 4.684, 6.594], [7.38, 3.002, 11.706], [3.03, 1.245, 9.693], [0.291, 10.341, 8.075], [3.583, 8.041, 5.958], [9.866, 8.601, 6.369], [5.073, 6.066, 6.523], [10.054, 2.414, 6.013], [7.282, 5.875, 14.575], [9.889, 5.589, 14.165], [4.001, 2.59, 9.477], [3.42, 4.141, 9.782], [5.875, 2.416, 5.732], [7.478, 7.368, 6.56], [3.532, 6.531, 6.562], [8.811, 2.454, 8.643], [4.042, 7.675, 12.885], [6.568, 6.095, 7.097], [8.789, 3.739, 9.591], [2.107, 9.529, 10.584], [6.367, 2.464, 15.885], [2.935, 6.519, 8.083], [1.361, 5.9, 10.085], [10.207, 0.818, 5.675], [3.209, 9.513, 6.546], [2.74, 0.769, 15.027], [0.78, 9.255, 11.466], [0.596, 7.681, 11.814], [3.156, 7.154, 11.62], [8.961, 1.138, 9.539], [2.65, 5.409, 5.749], [6.499, 6.269, 8.718], [5.272, 2.398, 10.433], [4.184, 0.282, 6.171], [2.167, 3.931, 6.29], [9.701, 4.161, 12.036], [8.343, 9.506, 8.187], [10.048, 2.59, 7.623], [7.629, 6.833, 9.75], [5.322, 1.232, 15.724], [9.527, 10.202, 9.085], [7.893, 5.713, 10.901], [0.786, 3.398, 5.586], [0.222, 4.473, 13.277], [1.663, 6.502, 11.577], [10.003, 9.573, 10.505], [4.728, 9.662, 10.092], [8.751, 6.372, 14.946], [2.064, 4.099, 7.924], [3.246, 10.114, 9.595], [1.505, 5.338, 12.655], [1.741, 9.798, 5.951], [8.392, 4.135, 11.113], [8.673, 8.107, 7.393], [3.147, 9.31, 8.148], [8.695, 8.032, 14.913], [5.298, 8.676, 12.457], [5.97, 9.34, 11.074], [3.262, 2.797, 5.885], [2.335, 5.307, 8.995], [7.015, 8.207, 10.458], [6.667, 0.27, 11.467], [6.131, 1.894, 11.719], [0.945, 9.96, 12.944], [0.245, 10.005, 6.485], [3.904, 2.676, 24.523], [4.916, 2.743, 20.936], [5.22, 5.894, 17.151], [1.462, 2.676, 24.584], [6.186, 9.672, 19.188], [2.611, 4.425, 24.158], [9.112, 7.925, 22.569], [4.119, 7.959, 16.983], [0.023, 6.174, 23.059], [9.152, 9.68, 24.519], [7.273, 0.866, 18.996], [5.003, 6.164, 20.937], [0.082, 2.658, 17.028], [4.691, 7.808, 18.956], [4.65, 4.405, 18.981], [9.152, 2.68, 24.522], [6.71, 2.677, 24.576], [2.61, 0.925, 24.157], [6.391, 0.928, 22.758], [10.19, 4.587, 18.976], [7.857, 4.427, 24.15], [3.444, 4.253, 20.57], [1.462, 9.674, 24.582], [0.025, 2.677, 23.053], [9.114, 0.933, 22.566], [3.738, 0.763, 16.979], [8.842, 0.81, 20.445], [7.265, 4.47, 19.135], [2.814, 9.415, 16.601], [5.28, 9.621, 17.267], [2.611, 7.924, 24.159], [5.316, 7.69, 15.414], [0.838, 2.509, 18.974], [5.273, 6.178, 23.049], [6.387, 4.428, 22.759], [7.858, 7.926, 24.151], [2.437, 9.526, 20.354], [6.239, 2.628, 19.314], [3.864, 0.928, 22.572], [2.445, 6.498, 17.741], [6.711, 6.178, 24.575], [3.904, 9.68, 24.529], [8.921, 8.012, 20.42], [3.862, 7.931, 22.572], [3.527, 7.953, 20.588], [7.86, 0.928, 24.149], [1.139, 0.926, 22.768], [0.026, 9.675, 23.052], [10.383, 6.292, 20.836], [8.782, 4.403, 20.487], [2.083, 4.292, 18.751], [5.273, 2.677, 23.05], [10.241, 2.623, 20.78], [2.339, 2.584, 20.641], [7.747, 2.628, 20.73], [1.137, 4.428, 22.772], [1.464, 6.175, 24.59], [3.907, 6.178, 24.526], [7.808, 6.254, 20.732], [6.712, 9.678, 24.577], [7.905, 1.77, 15.7], [10.134, 9.654, 20.929], [9.108, 4.433, 22.567], [3.86, 4.431, 22.569], [9.152, 6.176, 24.531], [4.96, 9.65, 20.863], [1.139, 7.921, 22.77], [3.353, 0.808, 20.383], [5.273, 9.678, 23.054], [6.245, 6.181, 19.315], [8.745, 9.756, 17.032], [6.389, 7.928, 22.76], [0.922, 6.036, 19.135], [3.531, 5.192, 15.49], [4.749, 0.987, 18.927], [3.521, 4.692, 17.335], [5.45, 5.732, 15.047], [6.57, 9.753, 14.841], [1.722, 9.758, 14.719], [0.143, 0.316, 15.509], [0.739, 8.309, 15.742], [2.255, 1.128, 18.535], [5.845, 3.786, 15.057], [2.392, 6.197, 20.444], [3.062, 8.496, 13.923], [10.302, 7.587, 18.583], [9.519, 1.196, 16.664], [6.32, 2.944, 17.391], [5.277, 1.87, 13.037], [0.87, 3.251, 13.996], [7.314, 7.899, 18.866], [7.664, 9.598, 20.685], [9.871, 1.007, 18.67], [9.086, 6.324, 16.569], [3.278, 2.962, 14.044], [3.432, 2.912, 16.839], [9.679, 8.167, 16.687]]}, "structure_after_r2SCAN": {"cell_angstrom": [10.5, 10.5, 30.0], "elements": "O O O O O Si Si O O O O O O O Si O O Si O O O Si Si Si Si O O Si O O O Si O Si O O O O O O O Si O O O Si O Si O O Si Si O O Si O Si O O Si Si O O O Si O Si O O Si O Si O O O O Hf Hf O Hf Hf O O O O O O O O Hf O O Hf Hf O Hf O Hf Hf O O O Hf O Hf Hf O Hf O Hf O O O O Hf O Hf Hf O Hf O Hf O Hf O O O O O O O O O O O O O O O Hf Hf Hf O O Ta O O Ta Ta Sr Ta O O O O O O O Ta O O O O O O O Sr O Ta", "tags": "0001000011000001111000010111010011111001001001101011111011010011100111102112122122111112222121222111112112221121221212221112111222121122212121121111111111111111111111111", "positions_angstrom": [[8.595, 2.858, 5.41], [7.49, 2.323, 7.721], [4.572, 2.184, 8.005], [4.829, 6.34, 13.157], [8.938, 7.068, 8.662], [7.246, 3.088, 6.312], [4.482, 1.883, 6.416], [7.182, 4.684, 6.594], [7.403, 3.009, 11.615], [2.982, 1.267, 9.659], [0.291, 10.341, 8.075], [3.583, 8.041, 5.958], [9.866, 8.601, 6.369], [5.073, 6.066, 6.523], [10.054, 2.414, 6.013], [7.404, 5.896, 14.421], [10.019, 5.614, 14.098], [3.978, 2.593, 9.472], [3.417, 4.15, 9.785], [5.875, 2.416, 5.732], [7.478, 7.368, 6.56], [3.532, 6.531, 6.562], [8.811, 2.454, 8.643], [4.075, 7.733, 12.726], [6.568, 6.095, 7.097], [8.811, 3.765, 9.554], [2.132, 9.533, 10.56], [6.495, 2.615, 15.653], [2.935, 6.519, 8.083], [1.322, 5.91, 10.041], [10.207, 0.818, 5.675], [3.209, 9.513, 6.546], [2.898, 0.844, 14.79], [0.795, 9.261, 11.42], [0.63, 7.694, 11.801], [3.179, 7.178, 11.482], [8.974, 1.143, 9.541], [2.65, 5.409, 5.749], [6.499, 6.269, 8.718], [5.172, 2.376, 10.533], [4.184, 0.282, 6.171], [2.167, 3.931, 6.29], [9.74, 4.156, 12.002], [8.343, 9.506, 8.187], [10.048, 2.59, 7.623], [7.644, 6.823, 9.731], [5.442, 1.384, 15.652], [9.527, 10.202, 9.085], [7.918, 5.724, 10.896], [0.786, 3.398, 5.586], [0.305, 4.478, 13.206], [1.687, 6.523, 11.512], [10.0, 9.552, 10.487], [4.763, 9.755, 9.98], [8.856, 6.418, 14.821], [2.064, 4.099, 7.924], [3.24, 10.143, 9.559], [1.587, 5.334, 12.567], [1.741, 9.798, 5.951], [8.434, 4.155, 11.078], [8.673, 8.107, 7.393], [3.147, 9.31, 8.148], [8.803, 8.074, 14.712], [5.292, 8.776, 12.304], [6.006, 9.374, 10.923], [3.262, 2.797, 5.885], [2.335, 5.307, 8.995], [7.033, 8.211, 10.393], [6.781, 0.267, 11.281], [6.231, 1.844, 11.65], [0.95, 10.021, 12.856], [0.245, 10.005, 6.485], [3.974, 2.799, 24.268], [4.995, 2.872, 20.68], [5.312, 6.01, 16.896], [1.533, 2.798, 24.329], [6.287, 9.812, 18.912], [2.682, 4.548, 23.903], [9.182, 8.047, 22.314], [4.208, 8.085, 16.722], [0.094, 6.297, 22.804], [9.223, 9.803, 24.264], [7.368, 1.001, 18.742], [5.084, 6.279, 20.685], [0.143, 2.829, 16.82], [4.782, 7.908, 18.698], [4.738, 4.519, 18.713], [9.222, 2.802, 24.267], [6.781, 2.8, 24.321], [2.681, 1.047, 23.902], [6.462, 1.05, 22.503], [10.276, 4.712, 18.74], [7.928, 4.549, 23.896], [3.534, 4.392, 20.313], [1.533, 9.796, 24.327], [0.096, 2.799, 22.798], [9.185, 1.056, 22.311], [3.809, 0.891, 16.774], [8.922, 0.943, 20.193], [7.342, 4.624, 18.93], [2.873, 9.536, 16.421], [5.323, 9.738, 17.038], [2.682, 8.046, 23.904], [5.421, 7.814, 15.166], [0.913, 2.643, 18.744], [5.344, 6.3, 22.794], [6.458, 4.55, 22.504], [7.929, 8.049, 23.896], [2.546, 9.679, 20.103], [6.341, 2.774, 19.048], [3.934, 1.05, 22.317], [2.52, 6.614, 17.488], [6.782, 6.3, 24.32], [3.975, 9.802, 24.274], [9.023, 8.146, 20.157], [3.933, 8.054, 22.317], [3.62, 8.102, 20.327], [7.931, 1.05, 23.894], [1.21, 1.049, 22.513], [0.097, 9.797, 22.798], [10.462, 6.398, 20.6], [8.869, 4.55, 20.239], [2.165, 4.424, 18.513], [5.344, 2.799, 22.795], [10.323, 2.752, 20.547], [2.423, 2.73, 20.409], [7.828, 2.761, 20.473], [1.208, 4.55, 22.517], [1.535, 6.297, 24.335], [3.978, 6.3, 24.271], [7.889, 6.416, 20.483], [6.783, 9.8, 24.322], [8.015, 1.92, 15.389], [10.221, 9.783, 20.678], [9.179, 4.556, 22.312], [3.931, 4.554, 22.314], [9.223, 6.299, 24.276], [5.062, 9.774, 20.601], [1.21, 8.044, 22.515], [3.459, 0.967, 20.141], [5.344, 9.8, 22.798], [6.344, 6.338, 19.074], [8.82, 9.937, 16.799], [6.46, 8.051, 22.505], [1.003, 6.168, 18.881], [3.616, 5.339, 15.249], [4.855, 1.143, 18.678], [3.593, 4.83, 17.088], [5.557, 5.852, 14.83], [6.467, 10.067, 14.376], [1.802, 9.854, 14.586], [0.295, 0.488, 15.347], [0.796, 8.445, 15.612], [2.351, 1.274, 18.309], [5.873, 3.874, 14.797], [2.475, 6.349, 20.181], [3.109, 8.529, 13.785], [10.384, 7.723, 18.371], [9.598, 1.357, 16.426], [6.582, 3.146, 17.141], [5.565, 1.64, 13.069], [0.972, 3.253, 13.905], [7.425, 8.041, 18.575], [7.753, 9.721, 20.414], [9.967, 1.147, 18.433], [9.145, 6.428, 16.443], [3.377, 3.063, 13.861], [3.509, 3.043, 16.596], [9.692, 8.313, 16.479]]}, "run_times": ["melt and quench of 2 cells with the learned potential PET-MAD, 64 runs (169 atoms): 2,132 to 3,980 s each on 4 vCPUs (AMD EPYC, Intel Xeon).", "r²SCAN relaxation, 128 runs (169 atoms): 130 to 752 s each on 16 vCPUs (AMD EPYC, Intel Xeon).", "HSE06 single point, 4 runs (169 atoms): 419 to 652 s each on 16 vCPUs (AMD EPYC)."]}